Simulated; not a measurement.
{"formula": "Ag2Au3Ge", "space_group": "Cmmm", "property": "plasma frequency and Fermi velocity", "method": {"name": "r²SCAN", "program": "The DFT code and BoltzTraP2 26.3.1", "known_error": "In our tests on 28 metals, its plasma frequencies missed the measured ones by 13% in the median and were mostly too high, most of all in the magnets Fe and FeSn, at 1.7 and 2.6 times the measured."}, "notes": ["BoltzTraP2 interpolated the bands from 822 irreducible k-points. The sums over the Fermi surface are at 300 K, without spin–orbit coupling. The plasma frequency is Drude's, unscreened. All electrons are taken to have one mean free path λ, which isn't calculated. Correlations that make electrons heavier are left out."], "structure": {"cell": {"a": 4.798, "b": 14.481, "c": 3.052}, "sites": [["Ag", "4i", 0, 0.3216, 0], ["Au", "2c", 0.5, 0, 0.5], ["Au", "4j", 0, 0.1552, 0.5], ["Ge", "2a", 0, 0, 0]], "relaxed_in": "r²SCAN", "starting_structure": "a calculated one from the Alexandria database"}, "values": {"plasma_frequency_eV": 6.98, "rms_fermi_velocity_1e5_m_per_s": 10.8, "resistivity_times_mean_free_path_1e-16_ohm_m2": 11.5, "lowest_plasma_frequency_eV": 6.4, "highest_plasma_frequency_eV": 7.42, "resistivity_times_mean_free_path_along_best_axis_1e-16_ohm_m2": 9.99, "resistivity_times_mean_free_path_along_worst_axis_1e-16_ohm_m2": 14.1}, "ground_state": {"method": "r²SCAN", "program": "dft", "energy_above_hull_meV_per_atom": 107, "magnetic_order": "none"}, "notes_on_the_results": {"notes": ["The plasma frequency is 7.42 eV along a, 7.07 along c and 6.40 along b, with a root mean square of 6.98. On their own k-mesh, these sums have 0.28 states per eV and atom at the Fermi level.", "The resistivity times λ is 9.99 × 10⁻¹⁶ Ω m² along a, 11.0 along c and 14.1 along b, with a harmonic mean of 11.5."]}, "run_times": {"this_property": ["r²SCAN single point with band energies (6 atoms, 432 k-points, bands at 140 k-points): 18 s on 4 vCPUs (AMD EPYC).", "r²SCAN single point with band energies, 4 runs (6 atoms, 432 k-points): from 8 s (bands at 336 k-points) to 12 s (bands at 822 k-points) on 16 vCPUs (AMD EPYC), summing to 39 s.", "BoltzTraP2, band interpolation and Boltzmann transport, 3 runs (6 atoms, 4 bands): from 8 s (140 irreducible k-points) to 13 s (822 irreducible k-points) on 4 vCPUs (AMD EPYC), summing to 29 s.", "Together these used 14 vCPU-minutes."]}}